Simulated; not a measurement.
{"material": "Fm-3m ThGe(100) on Pm-3n Nb₃Te(100)", "family": "joints between two conductors", "design": {"substrate": "Nb3Te", "film": "ThGe", "fit": 1}, "method": "One abrupt interface between two stoichiometric slabs in vacuum, at 0 K, with the film strained to the substrate. Indices are on the axes of each space group's standard setting. Each crystal was relaxed beforehand in r²SCAN+rVV10 in VASP. The learned potential PET-MAD ranked its faces and endings, and with D3 chose the arrangement, and but for magnetic metals and some other magnets set the film's thinning and inner displacements and each slab's far face, which DFT holds as they are. r²SCAN+rVV10 in our DFT code (PAW, 480 eV, dipole correction) relaxed up to 6 Å on each side of the interface, and the same atoms of each slab alone, for up to three pairs of endings. The values are those of the pair with the highest work of separation less the cost of its two cuts, which is the potential's less what the bare slabs gain in DFT.", "check_against_measurements": {"summary": "The works were compared with published values for 30 pairs. The 6 pairs of solid elements, whose values rest on estimated surface energies, were 0.27 J/m² off (root mean square), but the 24 of a metal on a carbide, nitride or boride, mostly measured as liquid drops and then raised by 28% (the median by which the solid metals' calculated surface energies exceed their liquids' measured surface tensions), were 1.3 J/m² too high on average, and their differences hardly beat predicting none (1.15 against 1.26 J/m²). The work functions of 41 faces, nearly all of elements, were 0.31 eV off, and 0.11 eV too low on average. Works between other compounds, and the distance, are unchecked. About a fifth of the library was added after this comparison: most of its magnets, ordered alloys and semimetals, every crystal of over 24 atoms, and those with Pr, Nd or a noble gas.", "properties": {"work of separation": {"bar": "missed, with an error in a change of 1.18 J/m², against a bar of 0.45 and 1.44 for predicting no change", "least_change_taken_as_resolved": "1.45 J/m²"}, "contact potential": {"bar": "missed, with an error in a change of 0.41 eV, against a bar of 0.30 and 0.82 for predicting no change", "least_change_taken_as_resolved": "0.45 eV"}}}, "warnings": ["Nothing tests how far the two crystals would react in time, or whether this interface could be grown. Other faces, endings or oxygen contents can give very different values."], "substrate": {"formula": "Nb3Te", "space_group": "Pm-3n", "lattice_lengths_A": [5.254, 5.254, 5.254], "face": "(100)", "cells_in_the_ending": 1, "outer_planes_before_relaxing": "Nb, Nb₂Te at 1.3 Å, Nb at 2.6 Å", "on_the_relaxed_bare_face": "each element's outermost atom lies at a depth of 0.0 Å for Nb and 1.0 Å for Te", "bare_work_function_eV": 3.79}, "film": {"formula": "ThGe", "space_group": "Fm-3m", "lattice_lengths_A": [6.074, 6.074, 6.074], "face": "(100)", "cells_in_the_ending": 1, "outer_planes_before_relaxing": "ThGe, ThGe at 3.0 Å", "on_the_relaxed_bare_face": "each element's outermost atom lies at a depth of 0.0 Å for Ge and 0.2 Å for Th", "note": "The lattice lengths are the unstrained crystal's, and the bare levels the strained film's.", "bare_work_function_eV": 3.84}, "fit": "8 cells of ThGe(100) on 5 of Nb₃Te(100), with [010] along [012], in 138.0 Å² and 164 atoms; the film is strained by −3.3% and −3.3% in the plane and +0.5% along its normal", "values": {"work_of_separation_J_per_m2": 2.46, "shortest_distance_across_A": 2.48, "contact_potential_eV": 0.05}, "standard_errors": {}, "definitions": {"work_of_separation_J_per_m2": "The energy to part the interface into two relaxed slabs, with the film still strained.", "shortest_distance_across_A": "The shortest distance between an atom of the substrate and one of the film.", "contact_potential_eV": "The film's work function less the substrate's, on the bare faces that join."}, "search": ["the learned potential PET-MAD, with D3's dispersion, relaxed 32 placings of 2 pairs of endings, and has a work of separation of 2.69 J/m² for this one", "Nb₃Te ends, before relaxing and in one cell of its face, in Nb, Nb₂Te at 1.3 Å, Nb at 2.6 Å", "ThGe ends, before relaxing and in one cell of its face, in ThGe, ThGe at 3.0 Å"], "other_endings": ["in the same DFT with Nb₃Te ending in Nb₂Te, Nb at 1.3 Å, Nb₂Te at 2.6 Å, which ranks 0.45 J/m² behind: contact potential −0.05 eV and work of separation 2.02 J/m², with a bare work function of 3.89 eV for Nb₃Te and Ge–Nb nearest across (its joined cell's furthest atom, of Ge, moved 0.94 Å)"], "bonding": "shortest distance across 2.48 Å (Ge–Nb, the film's atom first); contacts within 1.17 times their covalent radii and 0.7 Å of both atoms' shortest: Ge–Nb 12.3 per nm² at 2.48–3.12 Å, Th–Nb 5.8 per nm² at 2.67–3.63 Å, Th–Te 1.4 per nm² at 3.44–3.45 Å", "structure": {"cell_A": [[5.254, 10.507, 0.0], [-10.507, 5.254, 0.0], [0.0, 0.0, 38.4]], "symbols": "Nb Nb Te Nb Nb Nb Te Nb Nb Nb Te Nb Nb Nb Te Nb Nb Nb Te Nb Nb Nb Te Nb Nb Nb Te Nb Nb Nb Te Nb Nb Nb Te Nb Nb Nb Te Nb Nb Nb Te Nb Nb Nb Te Nb Nb Nb Te Nb Nb Nb Te Nb Nb Nb Te Nb Nb Nb Te Nb Nb Nb Te Nb Nb Nb Te Nb Nb Nb Te Nb Nb Nb Te Nb Nb Nb Te Nb Nb Nb Te Nb Nb Nb Te Nb Nb Nb Te Nb Nb Nb Te Nb Th Ge Th Ge Th Ge Th Ge Th Ge Th Ge Th Ge Th Ge Th Ge Th Ge Th Ge Th Ge Th Ge Th Ge Th Ge Th Ge Th Ge Th Ge Th Ge Th Ge Th Ge Th Ge Th Ge Th Ge Th Ge Th Ge Th Ge Th Ge Th Ge Th Ge Th Ge Th Ge", "substrate_atoms": 100, "positions_from_the_learned_potential_A": [[-4.0, 5.25, 8.0], [-1.25, 5.25, 8.0], [-2.62, 7.87, 7.62], [-5.25, 7.88, 8.99], [-2.63, 6.57, 10.38], [-2.63, 9.19, 10.38], [-5.25, 5.25, 10.51], [-5.25, 7.88, 11.69], [-3.94, 5.25, 13.04], [-1.31, 5.25, 13.04], [-2.63, 7.88, 13.04], [-5.25, 7.86, 14.33], [-2.62, 6.56, 15.7], [-2.63, 9.17, 15.68], [-5.26, 5.26, 15.71], [-5.25, 7.87, 16.94], [-3.98, 5.26, 18.45], [-1.28, 5.25, 18.45], [-2.62, 7.86, 18.3], [-5.42, 8.01, 19.51], [-4.0, 10.5, 8.0], [-1.25, 10.5, 8.0], [-2.62, 13.13, 7.62], [-5.25, 13.13, 8.99], [-2.63, 11.82, 10.38], [-2.63, 14.44, 10.38], [-5.25, 10.51, 10.51], [-5.25, 13.13, 11.69], [-3.94, 10.51, 13.04], [-1.31, 10.51, 13.04], [-2.63, 13.13, 13.04], [-5.25, 13.13, 14.31], [-2.63, 11.82, 15.67], [-2.62, 14.44, 15.65], [-5.22, 10.49, 15.64], [-5.26, 13.13, 16.87], [-4.03, 10.45, 18.44], [-1.32, 10.5, 18.22], [-2.69, 13.08, 18.3], [-5.26, 13.12, 19.4], [-9.26, 5.25, 8.0], [-6.51, 5.25, 8.0], [-7.88, 7.87, 7.62], [0.0, 2.62, 8.99], [-7.88, 6.57, 10.38], [-7.88, 9.19, 10.38], [-10.51, 5.25, 10.51], [-0.0, 2.63, 11.69], [-9.19, 5.25, 13.04], [-6.57, 5.25, 13.04], [-7.88, 7.88, 13.04], [-0.01, 2.64, 14.34], [-7.88, 6.56, 15.62], [-7.88, 9.2, 15.61], [5.22, 10.52, 15.64], [0.0, 2.64, 16.94], [-9.18, 5.22, 18.13], [-6.57, 5.19, 18.45], [-7.87, 7.89, 18.15], [0.2, 2.45, 19.51], [1.25, 5.25, 8.0], [-6.51, 10.5, 8.0], [2.63, 7.87, 7.62], [0.0, 7.88, 8.99], [2.63, 6.57, 10.38], [2.63, 9.19, 10.38], [0.0, 5.25, 10.51], [-0.0, 7.88, 11.69], [1.31, 5.25, 13.04], [-6.57, 10.51, 13.04], [2.63, 7.88, 13.04], [-0.0, 7.87, 14.32], [2.62, 6.57, 15.65], [2.63, 9.19, 15.67], [0.0, 5.25, 15.71], [0.03, 7.86, 16.92], [1.31, 5.32, 18.44], [-6.58, 10.56, 18.13], [2.68, 7.94, 18.3], [0.05, 8.07, 19.4], [1.25, 10.5, 8.0], [4.0, 10.5, 8.0], [-2.62, 2.62, 7.62], [0.0, 13.13, 8.99], [-2.63, 1.32, 10.38], [-2.63, 3.94, 10.38], [0.0, 10.51, 10.51], [-0.0, 13.13, 11.69], [1.31, 10.51, 13.04], [3.94, 10.51, 13.04], [-2.63, 2.63, 13.04], [-5.25, 2.63, 14.32], [-2.63, 1.33, 15.67], [-2.63, 3.94, 15.69], [-0.0, 10.51, 15.64], [-0.04, 13.15, 16.92], [1.31, 10.52, 18.24], [4.03, 10.55, 18.46], [-2.64, 2.64, 18.28], [-0.06, 12.95, 19.41], [-2.64, 5.22, 30.56], [-5.27, 6.53, 30.78], [-5.28, 6.53, 27.59], [-2.65, 5.22, 27.62], [-2.64, 5.22, 24.64], [-5.27, 6.53, 24.62], [-5.23, 6.52, 21.74], [-2.63, 5.22, 20.94], [-0.01, 10.47, 30.56], [-2.64, 11.78, 30.78], [-2.65, 11.78, 27.59], [-0.02, 10.47, 27.62], [-0.02, 10.48, 24.64], [-2.63, 11.79, 24.49], [-2.64, 11.85, 21.49], [-0.02, 10.5, 20.71], [-1.33, 1.28, 30.56], [-3.95, 2.59, 30.78], [-3.96, 2.59, 27.59], [-1.34, 1.28, 27.62], [-1.32, 1.26, 24.6], [-3.95, 2.58, 24.59], [-3.83, 2.59, 21.72], [-1.29, 1.14, 21.23], [-7.89, 7.84, 30.56], [-0.01, 3.9, 30.78], [-0.02, 3.9, 27.59], [-7.9, 7.85, 27.62], [-7.9, 7.85, 24.61], [-0.03, 3.91, 24.61], [-0.04, 3.92, 21.74], [-7.88, 7.84, 21.27], [1.3, 6.53, 30.56], [-1.33, 7.84, 30.78], [-1.33, 7.84, 27.59], [1.29, 6.53, 27.62], [1.27, 6.53, 24.6], [-1.34, 7.87, 24.58], [-1.45, 7.85, 21.71], [1.23, 6.48, 21.16], [-5.27, 13.1, 30.56], [2.62, 9.16, 30.78], [2.61, 9.16, 27.59], [-5.28, 13.1, 27.62], [-5.27, 13.1, 24.74], [2.58, 9.16, 24.5], [2.6, 9.11, 21.5], [-5.28, 13.1, 21.87], [-6.58, 3.9, 30.56], [-9.21, 5.22, 30.78], [-9.22, 5.22, 27.59], [-6.59, 3.91, 27.62], [-6.57, 3.91, 24.6], [-9.2, 5.22, 24.54], [-9.16, 5.17, 21.56], [-6.51, 3.96, 21.2], [-3.95, 9.16, 30.56], [-6.58, 10.47, 30.78], [-6.59, 10.47, 27.59], [-3.96, 9.16, 27.62], [-3.98, 9.19, 24.6], [-6.61, 10.48, 24.54], [-6.63, 10.52, 21.56], [-3.99, 9.3, 21.3]], "relaxed_positions_A": [[-4.0, 5.25, 8.0], [-1.25, 5.25, 8.0], [-2.62, 7.87, 7.62], [-5.25, 7.88, 8.99], [-2.63, 6.57, 10.38], [-2.63, 9.19, 10.38], [-5.25, 5.25, 10.51], [-5.25, 7.88, 11.69], [-3.94, 5.25, 13.04], [-1.31, 5.25, 13.04], [-2.63, 7.88, 13.04], [-5.25, 7.86, 14.33], [-2.64, 6.55, 15.7], [-2.62, 9.17, 15.68], [-5.27, 5.24, 15.72], [-5.26, 7.86, 16.95], [-3.99, 5.23, 18.45], [-1.27, 5.26, 18.45], [-2.64, 7.86, 18.32], [-5.38, 7.96, 19.54], [-4.0, 10.5, 8.0], [-1.25, 10.5, 8.0], [-2.62, 13.13, 7.62], [-5.25, 13.13, 8.99], [-2.63, 11.82, 10.38], [-2.63, 14.44, 10.38], [-5.25, 10.51, 10.51], [-5.25, 13.13, 11.69], [-3.94, 10.51, 13.04], [-1.31, 10.51, 13.04], [-2.63, 13.13, 13.04], [-5.25, 13.13, 14.32], [-2.63, 11.82, 15.69], [-2.63, 14.43, 15.67], [-5.21, 10.49, 15.63], [-5.25, 13.13, 16.89], [-4.07, 10.44, 18.57], [-1.33, 10.49, 18.27], [-2.69, 13.08, 18.36], [-5.26, 13.12, 19.44], [-9.26, 5.25, 8.0], [-6.51, 5.25, 8.0], [-7.88, 7.87, 7.62], [0.0, 2.62, 8.99], [-7.88, 6.57, 10.38], [-7.88, 9.19, 10.38], [-10.51, 5.25, 10.51], [-0.0, 2.63, 11.69], [-9.19, 5.25, 13.04], [-6.57, 5.25, 13.04], [-7.88, 7.88, 13.04], [-0.01, 2.65, 14.33], [-7.88, 6.57, 15.64], [-7.88, 9.19, 15.64], [5.2, 10.52, 15.63], [0.0, 2.64, 16.95], [-9.19, 5.2, 18.09], [-6.57, 5.16, 18.5], [-7.88, 7.88, 18.23], [0.12, 2.53, 19.54], [1.25, 5.25, 8.0], [-6.51, 10.5, 8.0], [2.63, 7.87, 7.62], [0.0, 7.88, 8.99], [2.63, 6.57, 10.38], [2.63, 9.19, 10.38], [0.0, 5.25, 10.51], [-0.0, 7.88, 11.69], [1.31, 5.25, 13.04], [-6.57, 10.51, 13.04], [2.63, 7.88, 13.04], [0.0, 7.87, 14.33], [2.63, 6.58, 15.67], [2.63, 9.19, 15.69], [0.02, 5.26, 15.73], [-0.01, 7.88, 16.93], [1.31, 5.33, 18.5], [-6.57, 10.56, 18.09], [2.68, 7.93, 18.36], [0.06, 8.06, 19.41], [1.25, 10.5, 8.0], [4.0, 10.5, 8.0], [-2.62, 2.62, 7.62], [0.0, 13.13, 8.99], [-2.63, 1.32, 10.38], [-2.63, 3.94, 10.38], [0.0, 10.51, 10.51], [-0.0, 13.13, 11.69], [1.31, 10.51, 13.04], [3.94, 10.51, 13.04], [-2.63, 2.63, 13.04], [-5.26, 2.63, 14.33], [-2.63, 1.33, 15.68], [-2.61, 3.95, 15.7], [-0.0, 10.51, 15.66], [0.01, 13.13, 16.93], [1.32, 10.52, 18.27], [4.07, 10.56, 18.57], [-2.62, 2.63, 18.32], [-0.06, 12.95, 19.41], [-2.63, 5.24, 30.62], [-5.25, 6.55, 30.84], [-5.26, 6.55, 27.65], [-2.64, 5.24, 27.68], [-2.63, 5.24, 24.63], [-5.25, 6.55, 24.69], [-5.23, 6.5, 21.78], [-2.63, 5.24, 20.97], [0.0, 10.49, 30.62], [-2.62, 11.8, 30.84], [-2.63, 11.8, 27.65], [-0.01, 10.49, 27.68], [-0.01, 10.49, 24.63], [-2.62, 11.8, 24.6], [-2.63, 11.84, 21.58], [-0.01, 10.5, 20.75], [-1.31, 1.3, 30.62], [-3.94, 2.61, 30.84], [-3.95, 2.61, 27.65], [-1.32, 1.3, 27.68], [-1.3, 1.27, 24.61], [-3.93, 2.6, 24.66], [-3.72, 2.59, 21.75], [-1.2, 1.13, 21.3], [-7.88, 7.86, 30.62], [0.0, 3.92, 30.84], [-0.01, 3.92, 27.65], [-7.89, 7.87, 27.68], [-7.89, 7.86, 24.62], [-0.02, 3.92, 24.69], [-0.03, 3.97, 21.78], [-7.89, 7.86, 21.4], [1.31, 6.55, 30.62], [-1.31, 7.86, 30.84], [-1.32, 7.86, 27.65], [1.3, 6.55, 27.68], [1.28, 6.57, 24.61], [-1.34, 7.88, 24.66], [-1.55, 7.89, 21.74], [1.17, 6.58, 21.31], [-5.25, 13.12, 30.62], [2.63, 9.18, 30.84], [2.62, 9.18, 27.65], [-5.26, 13.12, 27.68], [-5.26, 13.12, 24.75], [2.6, 9.19, 24.6], [2.61, 9.15, 21.58], [-5.26, 13.12, 21.92], [-6.57, 3.92, 30.62], [-9.19, 5.24, 30.84], [-9.2, 5.24, 27.65], [-6.58, 3.93, 27.68], [-6.55, 3.91, 24.61], [-9.17, 5.23, 24.57], [-9.08, 5.15, 21.54], [-6.44, 3.91, 21.32], [-3.94, 9.18, 30.62], [-6.56, 10.49, 30.84], [-6.57, 10.49, 27.65], [-3.95, 9.18, 27.68], [-3.97, 9.2, 24.61], [-6.61, 10.5, 24.57], [-6.7, 10.58, 21.53], [-4.06, 9.36, 21.31]], "largest_force_eV_per_A": 0.051}, "run_times": ["structure search with the learned potential PET-MAD and D3 (164 atoms): 176 s on 16 vCPUs (Intel Xeon).", "r²SCAN+rVV10 relaxation of a slab in our DFT code, 5 runs (64 to 164 atoms): 113 to 926 s each on 16 vCPUs (AMD EPYC).", "r²SCAN+rVV10 single point of a slab in our DFT code, 2 runs (164 atoms): 544 to 760 s each on 60 vCPUs (Intel Xeon).", "r²SCAN+rVV10 single point of a slab in our DFT code, 3 runs (64 to 100 atoms): 44 to 223 s each on 16 vCPUs (AMD EPYC)."]}